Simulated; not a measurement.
{"material": "amorphous SiO₂/largely crystalline HfO₂ with an oxide layer of 75% B and 25% Ga", "family": "dipole layers between amorphous silica and largely crystalline hafnia", "design": {"dopant": "B", "codopant": "Ga", "share": 25}, "added_cations_1e14_per_cm2": {"B": 5.44, "Ga": 1.81}, "method": "Learned potentials made this structure. NEP89 quenched the two films, and PET-MAD relaxed them, and then, with every mass set to 25 u, melted the middle of the stack at 5000 K, held it at 3200 K for 4.5 ps, cooled it to 1400 K in 9 ps and then to 100 K, and relaxed it. r²SCAN at 500 eV (PAW, Γ point, dipole correction) then relaxed it for up to 12 steps, towards 0.12 eV/Å. Atoms tagged 0 stayed where the potentials put them, and those tagged 2 moved as one body. The undoped stacks' and crystalline oxides' values were calculated beforehand in the DFT code, with the same PAW files. A threshold shift is the vacuum step of a blank, which is the same stack with a layer of HfO₂, less this stack's.", "check_against_measurements": "This method missed its check: for six elements, differences between mean shifts were 0.32 V off, where 0.25 was allowed and predicting no change gives 0.44. That supports a large change's direction, and not its size. The other quantities are unchecked. No measured shift was compared for B. No measured shift was compared for Ga.", "limits": "There is no silicon channel, gate metal or fixed charge, and the layer was put at the interface by hand. The potentials have no explicit long-range electrostatics. PET-MAD's energies favour large dipoles more than r²SCAN's do, so it probably exaggerates differences between layers. The slab's free faces can set its gap. The melt's height is fixed by an assumed volume for each oxide, which the added thickness mostly repeats.", "note": "This is one small glass. Its step scatters from glass to glass by 0.6 to 1.2 V, depending on the layer, so only the mean of many is a prediction. A state's shares are as the DFT code divides it among the atoms, and another division would give other shares.", "zero_of_the_shifts": "The blank only adds HfO₂ to HfO₂, which should shift nothing, yet its vacuum step lies 0.26 ± 0.05 V from that of the stack with no layer, for an unknown cause. So the zero of these shifts is unsure by about that much, and those from the blank were mostly more negative than the measured ones.", "threshold_shift_of_all_cells_V": {"mean": 0.026, "standard_error": 0.08, "cells": 128, "mean_from_the_stack_with_no_layer": 0.29}, "r2SCAN": {"vacuum_step_hafnia_less_silica_eV": -1.424, "slab_gap_eV": 4.315, "highest_filled_state_shares": {"O": 0.94, "Si": 0.0, "Hf": 0.03, "B": 0.02, "Ga": 0.0}, "lowest_empty_state_shares": {"O": 0.39, "Si": 0.0, "Hf": 0.61, "B": 0.0, "Ga": 0.0}, "threshold_shift_V": 0.085, "largest_force_left_eV_per_angstrom": 0.106, "dopants": {"B": {"effective_coordination_number": 2.96, "oxygen_bond_angstrom": 1.371, "share_of_its_oxygens_on_Si": 0.41, "share_of_its_oxygens_on_Hf": 0.47}, "Ga": {"effective_coordination_number": 3.77, "oxygen_bond_angstrom": 1.839, "share_of_its_oxygens_on_Si": 0.38, "share_of_its_oxygens_on_Hf": 0.38}}, "Si_O_Si_bridges": 43, "oxygens_on_one_Si": 10, "O_O_bonds": 0}, "structure_from_the_learned_potentials": {"cell_angstrom": [10.5, 10.5, 29.0], "elements": "O Si O O O O Si O O O Si O O O Si O O Si O Si O Si O O O Si O Si Si O Si Si O O O O Si O O O O O Si O O O O O Si Si Si Si O O O O O O O O Si O O Si Si Si O O Si O Si O Hf O O O Hf Hf Hf O O O Hf Hf O O O Hf Hf O O Hf O O O O Hf O O Hf Hf Hf O O O O O O Hf O Hf O O O O O Hf O Hf Hf O Hf O Hf O O O O O O Hf O Hf O O O O O Hf Hf O O O O O B Ga B O B O O O O O O Ga B B O O B O O", "tags": "10101111011001011011101010001011110111000010000100101010010000010110110022222221112212211212111112211222112221112121212121212121221122121211121111111111111111111111", "positions_angstrom": [[6.968, 2.662, 13.963], [9.276, 6.598, 9.016], [1.056, 10.162, 9.941], [2.996, 5.014, 5.299], [7.118, 1.801, 11.435], [5.026, 3.167, 12.304], [0.004, 5.066, 13.915], [8.623, 9.337, 15.012], [1.563, 6.036, 7.03], [8.676, 6.323, 10.494], [0.1, 0.474, 10.98], [9.256, 2.443, 7.583], [2.486, 1.594, 9.023], [6.418, 9.188, 13.483], [8.118, 1.306, 7.472], [9.089, 0.299, 10.526], [3.81, 5.931, 12.2], [5.619, 5.34, 8.57], [2.332, 8.727, 12.806], [2.59, 0.241, 9.957], [7.306, 4.378, 11.911], [3.418, 9.474, 7.553], [1.793, 4.432, 11.134], [8.483, 7.932, 8.498], [4.706, 8.22, 11.285], [4.455, 5.193, 6.002], [5.246, 6.572, 5.639], [1.819, 4.564, 6.366], [6.173, 8.669, 11.949], [4.248, 5.209, 7.66], [2.035, 10.303, 12.825], [0.61, 3.51, 10.482], [1.452, 5.795, 13.423], [9.682, 4.054, 10.976], [0.328, 7.123, 8.962], [6.537, 7.016, 12.006], [7.072, 8.822, 14.964], [2.921, 0.44, 11.557], [0.644, 3.569, 8.871], [4.739, 2.2, 7.716], [10.146, 8.079, 6.588], [4.772, 8.794, 6.977], [8.686, 5.146, 11.603], [6.522, 4.073, 8.051], [7.016, 1.912, 6.438], [3.622, 9.763, 9.156], [6.17, 6.789, 8.098], [6.775, 9.766, 10.892], [5.922, 2.996, 6.96], [5.887, 7.631, 6.724], [7.522, 0.641, 10.402], [8.675, 8.676, 7.072], [0.42, 10.472, 12.482], [8.685, 10.321, 7.121], [0.622, 2.003, 10.983], [0.257, 4.085, 6.263], [2.465, 3.141, 6.888], [9.321, 5.646, 13.022], [2.119, 8.528, 7.406], [7.323, 1.287, 8.887], [10.026, 3.853, 7.717], [3.101, 0.407, 6.82], [5.366, 3.873, 5.7], [5.052, 6.603, 11.366], [0.922, 7.451, 7.469], [6.643, 2.985, 12.397], [3.001, 3.7, 13.386], [9.201, 5.213, 8.117], [2.576, 4.931, 12.45], [5.27, 5.551, 10.131], [3.167, 1.871, 7.568], [7.318, 8.254, 6.234], [9.8, 2.368, 22.171], [8.445, 9.372, 23.632], [3.195, 5.868, 23.642], [8.445, 5.868, 23.633], [9.813, 5.867, 22.165], [7.144, 4.116, 23.271], [9.813, 9.37, 22.163], [9.659, 5.843, 19.973], [0.248, 9.64, 16.031], [4.234, 4.154, 18.034], [1.898, 7.618, 23.272], [7.15, 7.619, 23.263], [1.846, 6.046, 19.411], [8.387, 0.632, 21.682], [5.995, 2.37, 23.7], [0.263, 2.369, 18.314], [8.374, 7.506, 19.409], [3.137, 4.111, 21.691], [0.304, 2.325, 16.02], [1.89, 0.62, 23.279], [9.54, 4.078, 18.044], [4.332, 9.486, 19.996], [1.569, 6.352, 16.541], [7.102, 5.966, 19.89], [5.582, 9.564, 18.092], [0.743, 2.368, 23.701], [5.666, 4.116, 21.887], [5.376, 2.407, 17.985], [2.899, 4.128, 19.529], [4.561, 5.869, 22.169], [0.417, 4.116, 21.889], [6.005, 5.874, 23.691], [1.542, 3.946, 18.005], [9.298, 2.358, 19.983], [3.149, 7.621, 21.687], [5.665, 0.622, 21.887], [4.549, 2.37, 22.178], [1.646, 2.256, 19.805], [2.954, 0.657, 19.526], [4.259, 5.833, 20.048], [6.006, 9.367, 23.693], [4.24, 0.623, 17.906], [5.676, 7.62, 21.875], [9.628, 0.563, 18.145], [7.144, 0.621, 23.27], [6.669, 3.78, 18.714], [4.56, 9.37, 22.171], [0.424, 9.401, 18.255], [3.186, 2.371, 23.66], [3.141, 7.709, 19.532], [8.388, 4.11, 21.683], [8.324, 4.256, 19.634], [0.754, 5.872, 23.696], [1.769, 9.47, 19.768], [3.194, 9.372, 23.643], [4.245, 2.367, 19.967], [0.417, 0.623, 21.888], [3.136, 0.632, 21.692], [5.663, 5.707, 18.421], [2.214, 8.285, 17.718], [1.892, 4.116, 23.278], [8.437, 2.37, 23.651], [4.763, 7.639, 18.252], [0.428, 7.619, 21.878], [4.654, 2.584, 14.593], [8.4, 7.621, 21.678], [8.287, 0.42, 19.6], [0.42, 5.678, 18.012], [2.892, 7.959, 15.457], [0.753, 9.366, 23.694], [10.43, 7.834, 14.499], [9.588, 9.285, 20.007], [7.368, 6.926, 17.587], [2.272, 7.503, 16.559], [1.298, 0.678, 15.768], [6.839, 6.552, 16.328], [6.636, 0.978, 18.713], [0.104, 3.372, 15.188], [1.608, 0.733, 17.65], [2.257, 0.548, 14.258], [6.269, 2.3, 16.229], [9.97, 7.602, 18.051], [10.298, 4.729, 15.542], [0.229, 3.412, 13.806], [1.722, 7.686, 14.109], [9.911, 8.905, 15.145], [5.996, 2.508, 14.944], [7.11, 7.21, 15.163], [5.944, 5.552, 16.413], [4.231, 3.114, 13.421], [6.253, 9.458, 16.219], [7.162, 9.138, 19.305]]}, "structure_after_r2SCAN": {"cell_angstrom": [10.5, 10.5, 29.0], "elements": "O Si O O O O Si O O O Si O O O Si O O Si O Si O Si O O O Si O Si Si O Si Si O O O O Si O O O O O Si O O O O O Si Si Si Si O O O O O O O O Si O O Si Si Si O O Si O Si O Hf O O O Hf Hf Hf O O O Hf Hf O O O Hf Hf O O Hf O O O O Hf O O Hf Hf Hf O O O O O O Hf O Hf O O O O O Hf O Hf Hf O Hf O Hf O O O O O O Hf O Hf O O O O O Hf Hf O O O O O B Ga B O B O O O O O O Ga B B O O B O O", "tags": "10101111011001011011101010001011110111000010000100101010010000010110110022222221112212211212111112211222112221112121212121212121221122121211121111111111111111111111", "positions_angstrom": [[7.112, 2.699, 13.821], [9.276, 6.598, 9.016], [1.044, 10.138, 9.914], [2.996, 5.014, 5.299], [7.001, 1.657, 11.411], [5.065, 3.213, 12.297], [-0.002, 4.996, 13.802], [8.737, 9.165, 14.756], [1.563, 6.036, 7.03], [8.684, 6.344, 10.492], [0.076, 0.42, 10.97], [9.256, 2.443, 7.583], [2.486, 1.594, 9.023], [6.499, 9.147, 13.299], [8.118, 1.306, 7.472], [9.057, 0.215, 10.558], [3.822, 5.871, 12.214], [5.619, 5.34, 8.57], [2.325, 8.647, 12.572], [2.572, 0.23, 9.921], [7.375, 4.264, 11.658], [3.418, 9.474, 7.553], [2.01, 4.205, 11.064], [8.483, 7.932, 8.498], [4.693, 8.144, 11.212], [4.455, 5.193, 6.002], [5.246, 6.572, 5.639], [1.819, 4.564, 6.366], [6.184, 8.586, 11.806], [4.248, 5.209, 7.66], [2.097, 10.225, 12.709], [0.689, 3.462, 10.467], [1.434, 5.664, 13.226], [9.89, 4.198, 11.03], [0.328, 7.123, 8.962], [6.534, 6.934, 11.922], [7.18, 8.684, 14.73], [2.946, 0.45, 11.49], [0.644, 3.569, 8.871], [4.739, 2.2, 7.716], [10.146, 8.079, 6.588], [4.772, 8.794, 6.977], [8.715, 5.14, 11.567], [6.522, 4.073, 8.051], [7.016, 1.912, 6.438], [3.622, 9.763, 9.156], [6.17, 6.789, 8.098], [6.75, 9.649, 10.704], [5.922, 2.996, 6.96], [5.887, 7.631, 6.724], [7.498, 0.558, 10.359], [8.675, 8.676, 7.072], [0.466, 10.438, 12.464], [8.685, 10.321, 7.121], [0.532, 1.959, 10.937], [0.257, 4.085, 6.263], [2.465, 3.141, 6.888], [9.212, 5.574, 13.058], [2.119, 8.528, 7.406], [7.323, 1.287, 8.887], [10.026, 3.853, 7.717], [3.101, 0.407, 6.82], [5.366, 3.873, 5.7], [5.03, 6.535, 11.343], [0.922, 7.451, 7.469], [6.675, 2.954, 12.281], [3.076, 3.649, 13.464], [9.201, 5.213, 8.117], [2.646, 4.79, 12.415], [5.223, 5.488, 10.114], [3.167, 1.871, 7.568], [7.318, 8.254, 6.234], [9.936, 2.114, 21.84], [8.581, 9.117, 23.301], [3.33, 5.613, 23.311], [8.58, 5.613, 23.302], [9.949, 5.612, 21.834], [7.279, 3.861, 22.94], [9.948, 9.114, 21.832], [9.794, 5.597, 19.635], [0.378, 9.458, 15.744], [4.357, 3.896, 17.703], [2.034, 7.363, 22.941], [7.286, 7.364, 22.932], [1.982, 5.799, 19.075], [8.522, 0.377, 21.351], [6.131, 2.115, 23.369], [0.365, 2.132, 18.053], [8.521, 7.251, 19.064], [3.272, 3.856, 21.36], [0.396, 2.149, 15.767], [2.026, 0.365, 22.948], [9.656, 3.822, 17.748], [4.457, 9.238, 19.677], [1.82, 6.084, 16.253], [7.233, 5.732, 19.552], [5.687, 9.332, 17.847], [0.878, 2.114, 23.37], [5.801, 3.861, 21.556], [5.495, 2.15, 17.7], [3.028, 3.885, 19.205], [4.696, 5.614, 21.838], [0.553, 3.861, 21.558], [6.141, 5.619, 23.36], [1.662, 3.688, 17.703], [9.414, 2.103, 19.669], [3.285, 7.366, 21.356], [5.8, 0.368, 21.556], [4.684, 2.115, 21.847], [1.766, 2.025, 19.53], [3.064, 0.419, 19.222], [4.394, 5.572, 19.717], [6.142, 9.112, 23.362], [4.343, 0.386, 17.595], [5.811, 7.365, 21.544], [9.74, 0.317, 17.829], [7.279, 0.366, 22.939], [6.774, 3.538, 18.431], [4.696, 9.115, 21.84], [0.556, 9.155, 17.959], [3.322, 2.116, 23.329], [3.266, 7.448, 19.21], [8.523, 3.854, 21.352], [8.441, 4.014, 19.317], [0.889, 5.617, 23.365], [1.895, 9.22, 19.474], [3.33, 9.116, 23.312], [4.37, 2.121, 19.65], [0.552, 0.368, 21.557], [3.271, 0.377, 21.361], [5.792, 5.45, 18.086], [2.357, 8.063, 17.408], [2.028, 3.861, 22.947], [8.573, 2.115, 23.32], [4.89, 7.382, 17.94], [0.563, 7.364, 21.548], [4.831, 2.56, 14.583], [8.536, 7.366, 21.347], [8.408, 0.161, 19.283], [0.556, 5.422, 17.656], [3.039, 7.764, 15.146], [0.888, 9.111, 23.363], [10.526, 7.608, 14.308], [9.725, 9.026, 19.675], [7.522, 6.662, 17.252], [2.455, 7.272, 16.257], [1.396, 0.516, 15.549], [6.954, 6.335, 15.999], [6.708, 0.722, 18.509], [0.178, 3.23, 14.991], [1.72, 0.51, 17.403], [2.448, 0.425, 14.124], [6.564, 2.028, 16.038], [10.123, 7.354, 17.7], [10.41, 4.589, 15.425], [0.209, 3.341, 13.615], [1.808, 7.546, 13.855], [10.014, 8.716, 14.901], [6.202, 2.426, 14.823], [7.17, 7.068, 14.869], [6.084, 5.306, 16.066], [4.33, 3.107, 13.453], [6.391, 9.297, 15.998], [7.31, 8.877, 18.978]]}, "run_times": ["melt and quench of 2 cells with the learned potential PET-MAD, 64 runs (164 atoms): 2,203 to 5,410 s each on 4 vCPUs (AMD EPYC, Intel Xeon).", "r²SCAN relaxation, 128 runs (164 atoms): 99 to 746 s each on 16 vCPUs (AMD EPYC, Intel Xeon).", "HSE06 single point, 4 runs (164 atoms): 382 to 985 s each on 16 vCPUs (AMD EPYC, Intel Xeon)."]}